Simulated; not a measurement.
{"material": "amorphous SiO₂/largely crystalline HfO₂ with an oxide layer of 75% Pb and 25% Sr", "family": "dipole layers between amorphous silica and largely crystalline hafnia", "design": {"dopant": "Pb", "codopant": "Sr", "share": 25}, "added_cations_1e14_per_cm2": {"Pb": 5.44, "Sr": 1.81}, "method": "Learned potentials made this structure. NEP89 quenched the two films, and PET-MAD relaxed them, and then, with every mass set to 25 u, melted the middle of the stack at 5000 K, held it at 3200 K for 4.5 ps, cooled it to 1400 K in 9 ps and then to 100 K, and relaxed it. r²SCAN at 500 eV (PAW, Γ point, dipole correction) then relaxed it for up to 12 steps, towards 0.12 eV/Å. Atoms tagged 0 stayed where the potentials put them, and those tagged 2 moved as one body. The undoped stacks' and crystalline oxides' values were calculated beforehand in the DFT code, with the same PAW files. A threshold shift is the vacuum step of a blank, which is the same stack with a layer of HfO₂, less this stack's.", "check_against_measurements": "This method missed its check: for six elements, differences between mean shifts were 0.32 V off, where 0.25 was allowed and predicting no change gives 0.44. That supports a large change's direction, and not its size. The other quantities are unchecked. No measured shift was compared for Pb. Measured with Sr alone, in other stacks: the most negative of five caps of unknown dose (Kirsch et al., Applied Physics Letters, 2008), whose shifts were 0.25 to 0.6 V in size (Sivasubramani et al., VLSI Symposium 2007).", "limits": "There is no silicon channel, gate metal or fixed charge, and the layer was put at the interface by hand. The potentials have no explicit long-range electrostatics. PET-MAD's energies favour large dipoles more than r²SCAN's do, so it probably exaggerates differences between layers. The slab's free faces can set its gap. The melt's height is fixed by an assumed volume for each oxide, which the added thickness mostly repeats.", "note": "This is one small glass. Its step scatters from glass to glass by 0.6 to 1.2 V, depending on the layer, so only the mean of many is a prediction. A state's shares are as the DFT code divides it among the atoms, and another division would give other shares.", "zero_of_the_shifts": "The blank only adds HfO₂ to HfO₂, which should shift nothing, yet its vacuum step lies 0.26 ± 0.05 V from that of the stack with no layer, for an unknown cause. So the zero of these shifts is unsure by about that much, and those from the blank were mostly more negative than the measured ones.", "threshold_shift_of_all_cells_V": {"mean": -1.01, "standard_error": 0.082, "cells": 128, "mean_from_the_stack_with_no_layer": -0.745}, "r2SCAN": {"vacuum_step_hafnia_less_silica_eV": 2.134, "slab_gap_eV": 1.567, "highest_filled_state_shares": {"Si": 0.0, "O": 0.7, "Hf": 0.02, "Pb": 0.27, "Sr": 0.0}, "lowest_empty_state_shares": {"Si": 0.05, "O": 0.44, "Hf": 0.0, "Pb": 0.51, "Sr": 0.0}, "threshold_shift_V": -3.381, "largest_force_left_eV_per_angstrom": 0.088, "dopants": {"Pb": {"effective_coordination_number": 2.96, "oxygen_bond_angstrom": 2.291, "share_of_its_oxygens_on_Si": 0.47, "share_of_its_oxygens_on_Hf": 0.53}, "Sr": {"effective_coordination_number": 5.4, "oxygen_bond_angstrom": 2.469, "share_of_its_oxygens_on_Si": 0.44, "share_of_its_oxygens_on_Hf": 0.56}}, "Si_O_Si_bridges": 45, "oxygens_on_one_Si": 6, "O_O_bonds": 0}, "structure_from_the_learned_potentials": {"cell_angstrom": [10.5, 10.5, 29.0], "elements": "Si O O O O O O Si O Si O O Si O Si Si O O O O O O O Si O Si Si Si O Si O O Si O Si O O O Si Si O O O O O O Si Si O O O O O O Si Si O O O O O Si Si O O O O Si O Si O Si Hf O O Hf O O Hf Hf Hf O O Hf O O Hf O O O O O O Hf Hf O O Hf O O O O O O O O Hf O O Hf O O Hf Hf O O Hf O O O O O O Hf O Hf O O O Hf O O O Hf Hf Hf Hf O O O O O Hf Hf Pb O Sr Sr Pb O O Pb Pb O O Pb O O O Pb", "tags": "1110101010101110100110010101011000111110100101100001110011010011010000012111122211122211212122121112111211122212212212112221211112122121212122221111111111111111", "positions_angstrom": [[7.295, 4.282, 11.803], [2.786, 10.163, 10.976], [8.494, 4.344, 12.885], [4.388, 4.452, 5.904], [6.986, 6.429, 14.578], [7.135, 4.186, 5.837], [2.369, 2.284, 11.646], [8.097, 5.47, 6.212], [6.662, 2.792, 11.947], [2.338, 1.19, 5.648], [6.44, 1.432, 9.637], [5.652, 2.505, 7.281], [5.821, 7.56, 9.462], [7.216, 6.74, 9.516], [9.707, 3.277, 13.305], [0.326, 8.301, 8.273], [8.372, 8.476, 11.678], [5.387, 7.601, 7.882], [7.51, 8.94, 6.815], [6.995, 0.154, 11.955], [1.553, 6.538, 13.62], [2.685, 3.723, 7.616], [7.8, 0.941, 7.406], [1.245, 3.298, 11.05], [9.202, 10.196, 5.26], [6.253, 1.409, 11.249], [0.176, 9.542, 5.591], [1.304, 6.328, 12.084], [9.549, 5.746, 5.512], [3.296, 1.203, 10.881], [10.295, 6.671, 11.514], [5.148, 8.707, 5.62], [6.307, 1.23, 8.053], [0.181, 9.492, 7.205], [1.838, 8.92, 10.702], [4.507, 6.46, 13.952], [9.639, 8.14, 9.344], [4.652, 6.818, 10.236], [7.361, 5.246, 8.943], [5.132, 10.328, 5.876], [6.298, 5.494, 12.169], [1.743, 5.409, 5.676], [5.978, 4.854, 8.118], [1.714, 4.891, 11.289], [0.517, 6.892, 7.483], [3.409, 1.688, 9.325], [5.98, 6.627, 13.333], [0.481, 6.482, 5.909], [0.49, 7.967, 5.123], [2.345, 2.781, 5.191], [3.814, 0.568, 5.331], [6.181, 8.98, 10.167], [1.727, 8.595, 9.091], [10.389, 3.028, 11.819], [2.765, 4.144, 6.046], [6.256, 7.944, 6.551], [7.721, 4.329, 10.216], [6.059, 8.162, 12.699], [8.501, 5.274, 7.788], [4.699, 1.203, 11.61], [6.557, 0.323, 5.213], [7.849, 10.387, 6.144], [6.874, 9.068, 11.647], [2.276, 7.444, 11.274], [1.267, 0.123, 5.019], [1.152, 2.913, 9.444], [5.297, 0.058, 7.502], [2.272, 2.344, 8.362], [1.971, 1.234, 7.232], [5.749, 4.013, 6.727], [7.004, 6.656, 5.932], [9.727, 8.1, 10.978], [9.968, 2.157, 23.546], [4.342, 2.056, 18.16], [7.125, 3.936, 20.217], [0.456, 5.642, 19.817], [7.11, 0.4, 20.284], [3.57, 3.906, 23.973], [2.127, 7.404, 22.451], [4.718, 5.654, 23.539], [3.118, 3.865, 18.602], [7.986, 3.948, 16.358], [4.604, 3.82, 20.024], [9.966, 5.656, 23.555], [5.968, 5.655, 21.954], [6.01, 0.404, 23.92], [0.429, 2.197, 19.859], [1.853, 3.927, 20.315], [8.818, 7.407, 23.981], [0.377, 9.221, 11.322], [8.821, 0.413, 23.981], [9.838, 0.416, 19.954], [8.819, 3.905, 23.976], [4.716, 9.152, 23.545], [0.446, 9.124, 19.842], [0.717, 9.149, 21.969], [2.617, 0.49, 16.506], [8.328, 3.904, 18.502], [4.594, 7.429, 20.041], [0.761, 3.908, 23.919], [7.108, 7.381, 20.351], [3.167, 7.178, 16.415], [9.806, 3.949, 20.017], [3.245, 9.153, 22.157], [9.48, 5.726, 18.174], [1.771, 9.106, 18.358], [3.114, 7.456, 18.519], [8.497, 2.157, 22.157], [0.761, 0.406, 23.919], [7.383, 7.406, 22.447], [9.631, 2.266, 18.204], [3.569, 7.404, 23.972], [9.968, 9.156, 23.556], [5.676, 5.653, 19.859], [8.496, 9.158, 22.17], [3.242, 5.655, 22.156], [8.383, 0.316, 18.503], [0.724, 2.155, 21.964], [4.255, 5.642, 18.377], [1.84, 0.387, 20.287], [0.716, 5.659, 21.967], [3.248, 2.153, 22.162], [6.01, 3.911, 23.919], [5.737, 2.087, 19.8], [3.57, 0.402, 23.975], [5.672, 9.184, 19.818], [3.328, 3.902, 16.475], [8.777, 0.492, 16.492], [1.775, 2.202, 18.378], [7.384, 0.407, 22.453], [1.858, 7.356, 20.257], [8.495, 5.657, 22.166], [6.009, 7.401, 23.915], [8.352, 7.416, 18.772], [7.381, 3.908, 22.447], [3.036, 0.319, 18.554], [4.716, 2.154, 23.552], [9.812, 7.352, 20.179], [5.97, 2.161, 21.969], [4.566, 0.413, 20.051], [0.76, 7.407, 23.929], [5.971, 9.15, 21.962], [2.132, 3.904, 22.446], [2.133, 0.403, 22.448], [8.911, 5.675, 15.39], [9.546, 9.017, 18.307], [1.632, 5.354, 15.792], [5.293, 5.585, 16.252], [0.328, 1.577, 16.252], [0.112, 4.079, 14.353], [7.092, 2.097, 18.291], [3.182, 8.205, 14.531], [7.477, 1.85, 15.391], [1.739, 5.554, 18.261], [9.166, 1.917, 13.926], [4.078, 1.92, 15.851], [6.944, 5.792, 18.254], [4.282, 9.166, 18.255], [7.066, 9.106, 18.347], [2.975, 6.091, 9.228]]}, "structure_after_r2SCAN": {"cell_angstrom": [10.5, 10.5, 29.0], "elements": "Si O O O O O O Si O Si O O Si O Si Si O O O O O O O Si O Si Si Si O Si O O Si O Si O O O Si Si O O O O O O Si Si O O O O O O Si Si O O O O O Si Si O O O O Si O Si O Si Hf O O Hf O O Hf Hf Hf O O Hf O O Hf O O O O O O Hf Hf O O Hf O O O O O O O O Hf O O Hf O O Hf Hf O O Hf O O O O O O Hf O Hf O O O Hf O O O Hf Hf Hf Hf O O O O O Hf Hf Pb O Sr Sr Pb O O Pb Pb O O Pb O O O Pb", "tags": "1110101010101110100110010101011000111110100101100001110011010011010000012111122211122211212122121112111211122212212212112221211112122121212122221111111111111111", "positions_angstrom": [[7.251, 4.24, 11.758], [2.744, 10.069, 10.96], [8.459, 4.168, 12.819], [4.388, 4.452, 5.904], [6.784, 6.24, 14.551], [7.135, 4.186, 5.837], [2.204, 2.16, 11.609], [8.097, 5.47, 6.212], [6.498, 2.808, 11.87], [2.338, 1.19, 5.648], [6.399, 1.395, 9.633], [5.652, 2.505, 7.281], [5.78, 7.538, 9.47], [7.185, 6.725, 9.512], [9.545, 2.906, 13.125], [0.326, 8.301, 8.273], [8.304, 8.484, 11.626], [5.387, 7.601, 7.882], [7.51, 8.94, 6.815], [6.886, 0.13, 11.958], [1.185, 6.362, 13.574], [2.685, 3.723, 7.616], [7.8, 0.941, 7.406], [1.077, 3.164, 10.994], [9.202, 10.196, 5.26], [6.159, 1.38, 11.249], [0.176, 9.542, 5.591], [1.081, 6.194, 12.036], [9.549, 5.746, 5.512], [3.204, 1.127, 10.877], [10.153, 6.594, 11.31], [5.148, 8.707, 5.62], [6.307, 1.23, 8.053], [0.181, 9.492, 7.205], [1.789, 8.816, 10.755], [4.336, 6.334, 13.698], [9.582, 8.216, 9.278], [4.594, 6.805, 10.217], [7.36, 5.236, 8.949], [5.132, 10.328, 5.876], [6.328, 5.508, 12.067], [1.743, 5.409, 5.676], [5.978, 4.854, 8.118], [1.513, 4.754, 11.263], [0.517, 6.892, 7.483], [3.374, 1.658, 9.332], [5.852, 6.554, 13.28], [0.481, 6.482, 5.909], [0.49, 7.967, 5.123], [2.345, 2.781, 5.191], [3.814, 0.568, 5.331], [6.116, 8.953, 10.177], [1.706, 8.52, 9.124], [10.166, 2.779, 11.58], [2.765, 4.144, 6.046], [6.256, 7.944, 6.551], [7.724, 4.282, 10.176], [6.02, 8.12, 12.722], [8.501, 5.274, 7.788], [4.606, 1.162, 11.595], [6.557, 0.323, 5.213], [7.849, 10.387, 6.144], [6.796, 9.041, 11.67], [2.158, 7.301, 11.29], [1.267, 0.123, 5.019], [1.099, 2.865, 9.367], [5.297, 0.058, 7.502], [2.272, 2.344, 8.362], [1.971, 1.234, 7.232], [5.749, 4.013, 6.727], [7.004, 6.656, 5.932], [9.639, 8.083, 10.914], [9.696, 1.537, 23.185], [4.123, 1.456, 17.76], [6.862, 3.323, 19.841], [0.191, 5.034, 19.482], [6.853, -0.213, 19.899], [3.298, 3.286, 23.612], [1.855, 6.784, 22.09], [4.446, 5.034, 23.178], [2.879, 3.253, 18.254], [7.731, 3.425, 15.996], [4.347, 3.192, 19.668], [9.694, 5.036, 23.193], [5.696, 5.035, 21.593], [5.738, -0.216, 23.559], [0.198, 1.592, 19.485], [1.586, 3.29, 19.933], [8.546, 6.787, 23.62], [0.324, 9.14, 11.332], [8.549, -0.207, 23.62], [9.574, -0.165, 19.548], [8.547, 3.285, 23.615], [4.444, 8.532, 23.183], [0.192, 8.53, 19.487], [0.445, 8.529, 21.608], [2.508, -0.234, 16.124], [8.083, 3.303, 18.149], [4.343, 6.813, 19.738], [0.489, 3.288, 23.558], [6.844, 6.774, 19.983], [2.971, 6.647, 16.175], [9.537, 3.339, 19.657], [2.973, 8.533, 21.796], [9.253, 5.131, 17.8], [1.537, 8.497, 18.019], [2.877, 6.842, 18.277], [8.225, 1.537, 21.796], [0.489, -0.214, 23.558], [7.111, 6.786, 22.086], [9.443, 1.727, 17.776], [3.297, 6.784, 23.61], [9.696, 8.536, 23.195], [5.439, 5.034, 19.514], [8.224, 8.538, 21.809], [2.97, 5.035, 21.794], [8.124, -0.319, 18.128], [0.452, 1.535, 21.602], [4.016, 5.033, 18.05], [1.571, -0.216, 19.916], [0.444, 5.039, 21.606], [2.976, 1.533, 21.801], [5.738, 3.291, 23.558], [5.499, 1.48, 19.433], [3.298, -0.218, 23.614], [5.43, 8.577, 19.478], [3.084, 3.355, 16.131], [8.522, -0.079, 16.108], [1.555, 1.554, 17.978], [7.112, -0.213, 22.092], [1.577, 6.752, 19.922], [8.223, 5.037, 21.805], [5.737, 6.781, 23.554], [8.101, 6.816, 18.427], [7.109, 3.288, 22.086], [2.813, -0.299, 18.208], [4.444, 1.534, 23.19], [9.546, 6.748, 19.821], [5.698, 1.541, 21.608], [4.311, -0.179, 19.689], [0.488, 6.787, 23.568], [5.698, 8.53, 21.601], [1.86, 3.284, 22.085], [1.861, -0.217, 22.087], [8.688, 5.24, 15.232], [9.308, 8.41, 17.936], [1.413, 4.904, 15.548], [5.026, 5.08, 15.928], [0.078, 0.991, 15.899], [0.085, 3.495, 14.163], [6.88, 1.5, 17.913], [2.938, 8.055, 14.614], [7.209, 1.342, 15.12], [1.512, 4.965, 17.956], [8.848, 1.561, 13.571], [3.809, 1.382, 15.468], [6.711, 5.191, 17.896], [4.056, 8.54, 17.934], [6.826, 8.499, 17.988], [2.871, 6.027, 9.348]]}, "run_times": ["melt and quench of 2 cells with the learned potential PET-MAD, 64 runs (160 atoms): 2,044 to 4,398 s each on 4 vCPUs (AMD EPYC, Intel Xeon).", "r²SCAN relaxation, 128 runs (160 atoms): 132 to 1,260 s each on 16 vCPUs (AMD EPYC, Intel Xeon).", "HSE06 single point, 4 runs (160 atoms): 402 to 963 s each on 16 vCPUs (AMD EPYC, Intel Xeon)."]}